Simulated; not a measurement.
{"formula": "AgCrF4", "space_group": "P2_1/c", "property": "phonon spectrum", "method": {"name": "harmonic phonons by finite displacements in r²SCAN+U", "program": "The DFT code for the forces and phonopy 4.13 for the interpolation, with our own scripts for the force constants and sums", "known_error": "In our tests of r²SCAN on magnetic insulators, mostly with a U, the highest optical frequency at Γ, without any longitudinal shift, was typically 1% from the measured one and at worst 35% (17 crystals), and the entropy, which lacks the spins' part, up to 22% too low (4)."}, "notes": ["The force constants are from frozen waves at 8 distinct wavevectors, on a superlattice that is at least 9 Å across.", "The LO–TO splitting is from Born charges and ε∞ found by perturbation theory with PBEsol+U, on the crystal as relaxed in PBEsol+U, with a U of 2.8 eV on Cr, so the longitudinal modes and the highest frequency are less sure than the rest.", "The optical frequencies at Γ are without the shift of the longitudinal modes.", "On a superlattice under 10 Å across the displacements may be off by 5% or more, since it has few of the long waves on which they rest.", "The sums over the modes are given whether or not the crystal survives to each temperature, and leave out anharmonicity, thermal expansion and the spins' part.", "An instability between the calculated wavevectors could be missed, as could a weak one to a uniform strain.", "The Debye temperature is that of a Debye spectrum with the same mean frequency, and can lie far from the usual one, which rests on the sound waves.", "The dispersion's lines are in the reciprocal axes of the conventional cell, and run from Γ up to the wave that doubles the primitive cell. A point with * is interpolated, which is least sure for the lowest branches, and can make a real mode imaginary. At ζ = 0 the longitudinal modes have their shift for that direction. On a superlattice under 10 Å across, a low mode with * can be off by half or more, as one was in our test of HfVGe.", "Wavevectors q are in the reciprocal axes of the conventional cell.", "The remaining notes are on the crystal's structure and ground state.", "In our tests on five chlorides and bromides, the gap in r²SCAN with a U was up to 1.5 eV too narrow. We have tested no fluoride, whose gap may be several eV too narrow.", "r²SCAN+U can choose the wrong magnetic order, or give one to a crystal that really has none."], "caution": "The crystal's structure or ground state is in some doubt; see the notes after the results.", "structure": {"cell": {"a": 5.975, "b": 4.957, "c": 5.253, "beta": 97.3}, "sites": [["Ag", "2a", 0, 0, 0], ["Cr", "2d", 0.5, 0, 0.5], ["F", "4e", 0.2014, 0.1201, 0.4154], ["F", "4e", 0.4104, 0.8167, 0.7958]], "relaxed_in": "r²SCAN+U (U = 1 eV on Cr)", "starting_structure": "a calculated one, made by putting other elements into a structure from the Materials Project or the Crystallography Open Database and relaxing it with the learned potential PET-OMat"}, "values": {"has_imaginary_modes": false, "highest_frequency_cm-1": 657, "optical_frequencies_at_gamma_cm-1": [16, 27, 68, 70, 106, 116, 136, 154, 158, 167, 197, 202, 209, 213, 221, 234, 283, 292, 293, 297, 297, 307, 322, 434, 450, 461, 500, 502, 507, 528, 541, 558, 594], "highest_longitudinal_frequency_at_gamma_cm-1": 650, "frequencies_at_zone_boundary_cm-1": {"q = (1/2, 1/2, 1/2)": [13, 13, 44, 44, 83, 83, 116, 116, 129, 129, 160, 160, 163, 163, 202, 202, 239, 239, 241, 241, 265, 265, 311, 311, 316, 316, 466, 466, 479, 479, 505, 505, 562, 562, 576, 576], "q = (0, 1/2, 1/2)": [14, 14, 52, 52, 99, 99, 102, 102, 127, 127, 155, 155, 187, 187, 194, 194, 232, 232, 252, 252, 260, 260, 303, 303, 310, 310, 470, 470, 486, 486, 504, 504, 553, 553, 577, 577], "q = (1/2, 0, 0)": [15, 34, 45, 47, 71, 74, 89, 91, 106, 148, 154, 158, 170, 183, 201, 204, 214, 221, 238, 278, 280, 293, 297, 300, 308, 322, 434, 448, 473, 500, 502, 507, 531, 534, 595, 657], "q = (0, 0, 1/2)": [19, 19, 47, 47, 89, 89, 98, 98, 141, 141, 150, 150, 173, 173, 216, 216, 241, 241, 251, 251, 270, 270, 302, 302, 369, 369, 381, 381, 488, 488, 513, 513, 553, 553, 612, 612], "q = (1/2, 1/2, 0)": [20, 20, 58, 58, 71, 71, 91, 91, 133, 133, 158, 158, 189, 189, 206, 206, 218, 218, 247, 247, 273, 273, 317, 317, 361, 361, 390, 390, 477, 477, 510, 510, 572, 572, 604, 604], "q = (0, 1/2, 0)": [22, 22, 41, 41, 87, 87, 105, 105, 131, 131, 161, 161, 180, 180, 212, 212, 216, 216, 246, 246, 272, 272, 311, 311, 362, 362, 393, 393, 488, 488, 510, 510, 555, 555, 609, 609], "q = (1/2, 0, 1/2)": [23, 23, 51, 51, 89, 89, 105, 105, 142, 142, 145, 145, 166, 166, 209, 209, 243, 243, 253, 253, 282, 282, 289, 289, 366, 366, 379, 379, 482, 482, 513, 513, 574, 574, 604, 604]}, "dispersion_cm-1": {"(ζ, 0, 0)": {"ζ = 0": [0, 0, 0, 16, 45, 68, 70, 106, 116, 150, 154, 158, 167, 197, 203, 209, 213, 221, 234, 283, 292, 296, 297, 297, 307, 322, 434, 451, 461, 500, 503, 507, 528, 541, 594, 649], "ζ = 1/4*": [15, 24, 39, 42, 53, 69, 76, 106, 108, 144, 150, 159, 172, 194, 200, 204, 221, 224, 228, 281, 286, 294, 296, 299, 307, 322, 434, 449, 467, 500, 502, 507, 531, 536, 594, 653], "ζ = 1/2": [15, 34, 45, 47, 71, 74, 89, 91, 106, 148, 154, 158, 170, 183, 201, 204, 214, 221, 238, 278, 280, 293, 297, 300, 308, 322, 434, 448, 473, 500, 502, 507, 531, 534, 595, 657]}, "(0, ζ, 0)": {"ζ = 0": [0, 0, 0, 27, 27, 68, 71, 106, 121, 136, 154, 158, 167, 197, 202, 209, 213, 222, 234, 292, 293, 297, 297, 302, 311, 322, 436, 450, 461, 500, 502, 528, 536, 558, 594, 603], "ζ = 1/4*": [21, 24, 34, 59, 63, 78, 84, 90, 123, 139, 149, 165, 165, 194, 208, 213, 218, 225, 229, 270, 273, 286, 303, 310, 336, 340, 411, 433, 471, 505, 505, 510, 549, 556, 602, 607], "ζ = 1/2": [22, 22, 41, 41, 87, 87, 105, 105, 131, 131, 161, 161, 180, 180, 212, 212, 216, 216, 246, 246, 272, 272, 311, 311, 362, 362, 393, 393, 488, 488, 510, 510, 555, 555, 609, 609]}, "(0, 0, ζ)": {"ζ = 0": [0, 0, 0, 16, 29, 70, 79, 106, 116, 136, 154, 158, 167, 197, 209, 211, 213, 221, 234, 283, 292, 296, 297, 307, 318, 322, 434, 450, 461, 500, 507, 528, 541, 549, 594, 605], "ζ = 1/4*": [17, 18, 36, 56, 63, 64, 98, 113, 117, 121, 154, 162, 181, 185, 190, 221, 226, 233, 239, 270, 280, 289, 298, 304, 333, 339, 412, 425, 471, 505, 510, 513, 545, 556, 602, 609], "ζ = 1/2": [19, 19, 47, 47, 89, 89, 98, 98, 141, 141, 150, 150, 173, 173, 216, 216, 241, 241, 251, 251, 270, 270, 302, 302, 369, 369, 381, 381, 488, 488, 513, 513, 553, 553, 612, 612]}}, "density_of_states": {"bin_width_cm-1": 40, "percent_of_modes": [6, 8, 9, 8, 10, 8, 10, 9, 3, 2, 2, 4, 9, 3, 5, 3, 0]}, "mean_frequency_cm-1": 271, "mean_frequency_by_element_cm-1": {"Ag": 73, "Cr": 336, "F": 305}, "debye_temperature_of_the_mean_frequency_K": 521, "widest_gap_cm-1": 0, "zero_point_energy_meV_per_atom": 50.5, "vibrational_free_energy_meV_per_atom": {"50 K": 49, "100 K": 46, "200 K": 30, "298 K": 5, "600 K": -109, "1000 K": -318}, "vibrational_entropy_J_per_K_mol_atoms": {"50 K": 4.5, "100 K": 10.1, "200 K": 20.1, "298 K": 27.9, "600 K": 43.7, "1000 K": 56.1}, "isochoric_heat_capacity_J_per_K_mol_atoms": {"50 K": 5.5, "100 K": 11.1, "200 K": 17.8, "298 K": 20.9, "600 K": 23.8, "1000 K": 24.5}, "isochoric_specific_heat_at_298_K_J_per_g_K": 0.533, "mean_on_site_force_constant_N_per_m": {"Ag": 58, "Cr": 436, "F": 133}, "rms_displacement_along_one_axis_at_298_K_Å": {"Ag": 0.27, "Cr": 0.084, "F": 0.125}, "rms_displacement_along_one_axis_at_0_K_Å": {"Ag": 0.064, "Cr": 0.039, "F": 0.065}, "rms_displacement_by_axis_at_298_K_Å": {"Ag": {"a": 0.319, "b": 0.287, "c": 0.209}, "Cr": {"a": 0.098, "b": 0.077, "c": 0.076}, "F": {"a": 0.128, "b": 0.127, "c": 0.119}}}, "ground_state": {"method": "r²SCAN+U", "program": "dft", "energy_above_hull_meV_per_atom": 13, "magnetic_order": "ferromagnetic", "kind_of_order_is_decided_in_this_method": false}, "notes_on_the_results": {"notes": ["The zone's boundary is listed only where a wave doubles the cell. The softest mode there has 98% of its kinetic energy on Ag. Ag moves furthest.", "The spectrum has no gap wider than 6 cm⁻¹.", "The forces are those of its calculated ferromagnetic order at 0 K.", "The remaining notes are on the crystal's structure and ground state.", "The crystal's relaxation moved far from the starting structure.", "The magnetic order is undecided, since the lowest states are too close to rank with confidence.", "The gap depends on the order: in r²SCAN+U and on the same k-points, another state, with opposed spins and no net moment, has a gap that is 0.44 eV wider."]}, "run_times": {"this_property": ["r²SCAN+U single point, 92 runs (spin-polarised): from 14 s (12 atoms, 192 k-points) to 73 s (24 atoms, 96 k-points) on 16 vCPUs, summing to 59 min.", "PBEsol+U single point, 2 runs (12 atoms, spin-polarised): 14 s (60 k-points) and 32 s (250 k-points) on 4 vCPUs (AMD EPYC).", "PBEsol+U relaxation (12 atoms, 60 k-points, spin-polarised, 6 steps): 25 s on 4 vCPUs (AMD EPYC).", "PBEsol+U single point with band energies, 2 runs (12 atoms, 250 k-points, spin-polarised): 10 s (bands at 21 k-points) and 15 s (bands at 127 k-points) on 16 vCPUs (AMD EPYC).", "PBEsol+U DFPT permittivity and Born charges with their ground state (12 atoms, 160 k-points, further k-points of its own for the field's response, spin-polarised): 45 s on 16 vCPUs (AMD EPYC).", "phonopy, phonon spectrum and thermal properties from given force constants (12 atoms): 4 s on 4 vCPUs (AMD EPYC).", "phonopy, phonon density of states from given force constants (12 atoms): 2 s on 4 vCPUs (AMD EPYC).", "phonopy, phonon dispersion from given force constants (12 atoms): 2 s on 4 vCPUs (AMD EPYC).", "Together these used 16 vCPU-hours."]}}